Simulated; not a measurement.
{"formula": "Sc3Ru3As2P", "space_group": "P-62m", "property": "surface energy and work function", "of": {"face": "(1 0 -1 0)", "termination": "Sc, with As at 0.40 Å beneath it as cut"}, "method": {"name": "r²SCAN on a slab", "program": "dft", "known_error": "In our r²SCAN tests, work functions were 0.2 eV too low on average and up to 0.7 (37 faces of 16 crystals), and five elements' mean surface energies within 21% of measurement; compounds' are untested."}, "notes": ["The surface stress is rough: in our test on one face of a metal, it went from 0.8 to 1.9 N/m with the mesh and the thickness.", "The cut breaks 16.4 Sc–As (2.73 Å), 16.4 Sc–Ru (3.02 Å), 16.4 Sc–Sc (3.53 Å) and 8.2 Ru–As (2.61 Å) bonds per nm², for the two new faces together.", "The slab is bare and stoichiometric. A learned potential (PET-OMat) chose its cut and starting positions, from which r²SCAN relaxed it. A reconstruction may have been missed, and no other thickness was tried."], "values": {"surface_energy_J_per_m2": 1.83, "work_function_eV": 3.75, "tensile_surface_stress_averaged_over_directions_N_per_m": 3.1, "outer_atoms_move_out_from_slab_middle_A": {"Sc": -0.13}}, "structure": {"cell": {"a": 6.687, "c": 3.64}, "sites": [["Sc", "3f", 0.4023, 0, 0], ["Ru", "3g", 0.7631, 0, 0.5], ["As", "2d", "1/3", "2/3", 0.5], ["P", "1a", 0, 0, 0]], "relaxed_in": "r²SCAN", "starting_structure": "a calculated one from the Open Quantum Materials Database", "slab": {"atoms": 27, "thickness_A": 17.4, "surface_cell": {"a": 3.64, "b": 6.69, "gamma": 90.0}}}, "ground_state": {"method": "r²SCAN", "program": "dft", "energy_above_hull_meV_per_atom": 0, "magnetic_order": "none"}, "run_times": {"this_property": ["The learned potential PET-OMat, first guess at the structure, which DFT may not use (9 atoms): 13 s on 4 vCPUs (AMD EPYC).", "The learned potential PET-OMat, screening and relaxations of candidate slabs, 3 runs (at most 112 atoms): from 20 s (1 face) to 3.9 min (10 faces) on 16 vCPUs, summing to 5.5 min.", "r²SCAN relaxation in a fixed cell, 3 runs (cell with vacuum): from 45 s (45 atoms, 25 k-points, 7 steps) to 77 s (27 atoms, 60 k-points, 6 steps) on 16 vCPUs, summing to 2.9 min.", "r²SCAN single point, 3 runs (cell with vacuum): from 31 s (27 atoms, 81 k-points) to 1.9 min (45 atoms, 64 k-points) on 16 vCPUs (Intel Xeon), summing to 3.4 min.", "r²SCAN single point, 3 runs (9 atoms): from 53 s (1,458 k-points) to 2.9 min (1,620 k-points) on 4 vCPUs (Intel Xeon), summing to 6.5 min.", "Together these used 3.6 vCPU-hours.", "These runs were for 3 cuts of its faces together."]}}